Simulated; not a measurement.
{"formula": "Rb2CdCl4", "space_group": "I4/mmm", "property": "refractive index and optical absorption", "method": {"name": "r²SCAN+rVV10 by independent particles, moved to HSE06's gap, without excitons, local fields, phonons or spin–orbit coupling", "program": "dft", "known_error": "In our tests on 54 crystals with direct gaps over 1.2 eV, it missed the refractive index measured below the gap by 3% on average, while Abbe numbers were about a quarter too high, and absorption near the edge was often only half the measured."}, "notes": ["The onsets rest on HSE06's gap, which is too narrow in such halides, and leave out excitons, which lower a real edge and so take back part of that error. In our tests on five, that gap lay from 1.5 eV under the measured edge of absorption to 0.3 above it.", "The remaining notes are on the crystal's structure and ground state.", "The gap of a halide in r²SCAN+rVV10 is typically 25 to 35% too narrow, by our tests."], "caution": "The crystal's structure or ground state is in some doubt; see the notes after the results.", "values": {"refractive_index_at_long_wavelengths": 1.66, "electronic_permittivity": 2.76, "refractive_index_at_589_nm": 1.69, "refractive_index_at_589_nm_by_polarisation": {"across c": 1.68, "along c": 1.69}, "birefringence_at_long_wavelengths": 0.003, "birefringence_at_589_nm": 0.003, "abbe_number": 39, "onset_of_direct_absorption_at_1_per_μm_eV": 5.12, "onset_above_band_gap_eV": 0.54, "onset_of_direct_absorption_at_10_per_μm_eV": 5.68, "direct_absorption_at_589_nm_per_μm": 0, "efficiency_of_an_ideal_solar_cell_0.5_μm_thick_by_direct_absorption_percent": 0.0}, "structure": {"cell": {"a": 5.17, "c": 16.116}, "sites": [["Rb", "4e", 0, 0, 0.3605], ["Cd", "2a", 0, 0, 0], ["Cl", "4c", 0, 0.5, 0], ["Cl", "4e", 0, 0, 0.1613]], "relaxed_in": "r²SCAN+rVV10", "starting_structure": "a calculated one from the Materials Project"}, "ground_state": {"method": "r²SCAN+rVV10", "program": "dft", "energy_above_hull_meV_per_atom": 16, "magnetic_order": "none"}, "notes_on_the_results": {"notes": ["Every transition is moved up by 0.79 eV, which makes the least direct gap 5.07 eV, as in HSE06. The band gap in HSE06 is 4.58 eV, and without phonons nothing is absorbed between the two.", "The transition across r²SCAN+rVV10's least direct gap, at Γ, is allowed: its Kane energy 2|p|²/m is 1.55 eV, as a mean over polarisations (2.3 across c and 0.00 along c). That is summed over the 2 transitions within about 0.03 eV of the lowest.", "Some polarisation reaches 1 per μm at 5.10 eV, and at 5.22 eV all of them do, a spread of 0.12 eV. By axis, it is first reached at 5.10 eV across c and 5.22 eV along c.", "Up to 12 eV, the mean ε₂, smoothed, has peaks of 1.1 at 6.0 eV, 2.8 at 7.8 eV, 3.2 at 9.5 eV and 3.4 at 10.6 eV.", "The remaining notes are on the crystal's structure and ground state.", "Learned potentials relaxed some other structures of this formula and put them higher, and DFT didn't calculate them, so one may still be lower."]}, "run_times": {"this_property": ["HSE06 single point with band energies (7 atoms, 32 k-points, bands at 3 k-points): 15 s on 16 vCPUs (AMD EPYC).", "r²SCAN+rVV10 single point with independent-particle optics, 2 runs (7 atoms, 72 k-points): 13 s (1 k-point for the optics, 19 empty bands) and 53 s (39 empty bands) on 4 vCPUs (AMD EPYC).", "Together these used 8.4 vCPU-minutes."]}}